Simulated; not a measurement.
{"formula": "SrCu3Ti4O12", "space_group": "Im-3", "property": "magnetic ordering temperature, exchange couplings and magnons", "method": {"name": "r²SCAN+U (U = 3 eV on Cu and 1.4 eV on Ti) fit to collinear orders' energies, with a classical Monte Carlo", "program": "The DFT code and UppASD 6.0.2", "known_error": "Our tests had too few crystals with such spins to give its error."}, "notes": ["The couplings are from the energies of collinear orders, with the relaxed crystal held. 12 runs were made, in cells of up to 40 atoms. The k-meshes have 27 to 64 points.", "The magnons are from linear spin-wave theory without anisotropy.", "Without a U, this fit gave KCuF₃ five times its measured temperature, so with spins on Cu its temperatures may be far too high.", "The Curie–Weiss temperature is much rougher than an ordering temperature, and can have the wrong sign where couplings compete.", "A coupling's neighbours are the number of such pairs that an atom of its first site has, on average.", "With the same couplings, quantum spins S would have mean-field and Curie–Weiss temperatures (S + 1)/S times as large as these classical ones.", "With a U the couplings and magnons may still be too strong. Classical spins order too low, which can hide that in the temperature.", "The remaining notes are on the crystal's structure and ground state.", "In our tests on ten oxides and oxychlorides of divalent Cu, the gap in r²SCAN with a U missed measured ones by 0.4 eV on average, and was from 1.0 too narrow to 0.4 too wide.", "r²SCAN+U can choose the wrong magnetic order, or give one to a crystal that really has none."], "caution": "Some of these results are doubtful; see the notes after them.", "values": {"neel_temperature_K": 13, "mean_field_temperature_K": 16, "curie_weiss_temperature_K": -6.6, "model_keeps_the_order": true, "magnon_bandwidth_meV": 14, "fastest_magnon_speed_km_per_s": 3.5, "mean_spins_with_what_they_induce_μB": {"Cu": 1.0}, "chief_couplings": [{"pair": "Cu–Cu", "distance_Å": 3.72, "neighbours": 4, "spins": "opposed", "J_meV": 0.22}, {"pair": "Cu–Cu", "distance_Å": 5.26, "neighbours": 8, "spins": "parallel", "J_meV": 0.35}, {"pair": "Cu–Cu", "distance_Å": 6.44, "neighbours": 8, "spins": "opposed", "J_meV": -0.48}, {"pair": "Cu–Cu", "distance_Å": 7.44, "neighbours": 2, "spins": "parallel", "J_meV": -0.61}, {"pair": "Cu–Cu", "distance_Å": 7.44, "neighbours": 2, "spins": "parallel", "J_meV": -0.08}, {"pair": "Cu–Cu", "distance_Å": 7.44, "neighbours": 2, "spins": "parallel", "J_meV": -0.07}]}, "structure": {"cell": {"a": 7.437}, "sites": [["Sr", "2a", 0, 0, 0], ["Cu", "6b", 0, 0.5, 0.5], ["Ti", "8c", 0.25, 0.25, 0.25], ["O", "24g", 0, 0.1805, 0.3049]], "relaxed_in": "r²SCAN+U (U = 3 eV on Cu and 1.4 eV on Ti)", "starting_structure": "a calculated one from the Materials Project"}, "ground_state": {"method": "r²SCAN+U", "program": "dft", "energy_above_hull_meV_per_atom": 10, "magnetic_order": "antiferromagnetic"}, "notes_on_the_results": {"notes": ["They are fitted to E = −Σ J e·e over pairs of unit vectors, so a positive J favours parallel spins. There are 6 couplings, out to 7.4 Å, which take in those of longer bonds. The fit misses the energies by 0.01 meV per spin, where those energies span 5.4 meV per spin.", "All of one atom's couplings add up to: Cu +4.15 meV. In such a sum each counts as positive where it favours this order. In the model, parallel spins lie 2.9 meV per spin above this order, with the structure held.", "In the model this order is stable against every small turn, so no spiral, canting or other order lies lower.", "Couplings that oppose this order cancel 37% of those that favour it. The Monte Carlo's figure is sensitive to errors in that share."]}, "run_times": {"this_property": ["r²SCAN+U single point, 4 runs (spin-polarised): from 14 s (20 atoms, 4×4×4 k-mesh) to 42 s (40 atoms, 3×3×3 k-mesh) on 4 vCPUs, summing to 1.7 min.", "r²SCAN+U single point, 8 runs (40 atoms, spin-polarised): from 14 s (3×3×3 k-mesh) to 40 s (30 k-points) on 16 vCPUs (AMD EPYC), summing to 2.9 min.", "UppASD, classical Heisenberg Monte Carlo temperature scan with the model's ground state and spin waves (6 spins and 78 couplings per cell, supercells of some thousands of spins): 19 s on 16 vCPUs (AMD EPYC).", "Together these used 57 vCPU-minutes."]}}